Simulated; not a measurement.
{"material": "amorphous SiO₂/largely crystalline HfO₂ with an oxide layer of 75% Li and 25% V", "family": "dipole layers between amorphous silica and largely crystalline hafnia", "design": {"dopant": "V", "codopant": "Li", "share": 75}, "added_cations_1e14_per_cm2": {"Li": 5.44, "V": 1.81}, "method": "Learned potentials made this structure. NEP89 quenched the two films, and PET-MAD relaxed them, and then, with every mass set to 25 u, melted the middle of the stack at 5000 K, held it at 3200 K for 4.5 ps, cooled it to 1400 K in 9 ps and then to 100 K, and relaxed it. r²SCAN at 500 eV (PAW, Γ point, dipole correction) then relaxed it for up to 12 steps, towards 0.12 eV/Å. Atoms tagged 0 stayed where the potentials put them, and those tagged 2 moved as one body. The undoped stacks' and crystalline oxides' values were calculated beforehand in the DFT code, with the same PAW files. A threshold shift is the vacuum step of a blank, which is the same stack with a layer of HfO₂, less this stack's.", "check_against_measurements": "This method missed its check: for six elements, differences between mean shifts were 0.32 V off, where 0.25 was allowed and predicting no change gives 0.44. That supports a large change's direction, and not its size. The other quantities are unchecked. No measured shift was compared for Li. No measured shift was compared for V.", "limits": "There is no silicon channel, gate metal or fixed charge, and the layer was put at the interface by hand. The potentials have no explicit long-range electrostatics. PET-MAD's energies favour large dipoles more than r²SCAN's do, so it probably exaggerates differences between layers. The slab's free faces can set its gap. The melt's height is fixed by an assumed volume for each oxide, which the added thickness mostly repeats.", "note": "This is one small glass. Its step scatters from glass to glass by 0.6 to 1.2 V, depending on the layer, so only the mean of many is a prediction. A state's shares are as the DFT code divides it among the atoms, and another division would give other shares.", "zero_of_the_shifts": "The blank only adds HfO₂ to HfO₂, which should shift nothing, yet its vacuum step lies 0.26 ± 0.05 V from that of the stack with no layer, for an unknown cause. So the zero of these shifts is unsure by about that much, and those from the blank were mostly more negative than the measured ones.", "threshold_shift_of_all_cells_V": {"mean": -0.813, "standard_error": 0.087, "cells": 126, "mean_from_the_stack_with_no_layer": -0.547}, "r2SCAN": {"vacuum_step_hafnia_less_silica_eV": -1.73, "slab_gap_eV": 2.917, "highest_filled_state_shares": {"O": 0.95, "Si": 0.0, "Hf": 0.03, "Li": 0.01, "V": 0.01}, "lowest_empty_state_shares": {"O": 0.26, "Si": 0.0, "Hf": 0.03, "Li": 0.01, "V": 0.69}, "threshold_shift_V": 0.308, "largest_force_left_eV_per_angstrom": 0.092, "dopants": {"Li": {"effective_coordination_number": 3.68, "oxygen_bond_angstrom": 1.985, "share_of_its_oxygens_on_Si": 0.62, "share_of_its_oxygens_on_Hf": 0.62}, "V": {"effective_coordination_number": 3.87, "oxygen_bond_angstrom": 1.719, "share_of_its_oxygens_on_Si": 0.0, "share_of_its_oxygens_on_Hf": 0.75}}, "Si_O_Si_bridges": 42, "oxygens_on_one_Si": 13, "O_O_bonds": 0}, "structure_from_the_learned_potentials": {"cell_angstrom": [10.5, 10.5, 28.0], "elements": "O O Si O O O O O O Si Si O Si Si Si O O O Si O O O Si O O O Si Si O O Si O O O Si O Si O O Si O O O O O Si O Si O Si Si O O Si Si Si O O O O O Si O O O O Si Si O O O O Hf Hf O Hf O O Hf O Hf O O Hf Hf O Hf O Hf O O O O O O Hf O O O O O Hf O Hf O O Hf Hf O O Hf O O O O O O O O O Hf O O O O Hf O O Hf Hf Hf O O Hf O Hf Hf O O O O O Hf O Li Li Li O V Li Li O O V O Li O O O O", "tags": "1000010001111101010001000001111010010001110111011001110010010001001010101112121211112221212222111111221111212121222121221211221211112222222211221111111111111111", "positions_angstrom": [[5.119, 4.389, 10.043], [2.27, 1.735, 8.286], [4.449, 5.534, 6.088], [8.019, 7.15, 5.096], [8.524, 3.012, 6.32], [9.928, 5.154, 10.307], [5.318, 6.712, 5.348], [0.569, 9.319, 8.536], [6.514, 10.289, 7.586], [2.873, 0.762, 9.443], [1.234, 10.092, 15.815], [5.833, 9.024, 9.645], [1.409, 2.413, 11.335], [5.126, 2.802, 15.543], [6.81, 8.898, 8.404], [0.992, 2.091, 12.932], [5.598, 1.404, 5.723], [8.339, 9.008, 9.012], [6.651, 0.181, 5.988], [6.735, 7.722, 7.294], [9.37, 0.597, 7.74], [3.994, 0.516, 12.865], [8.494, 4.187, 7.433], [1.124, 5.967, 8.211], [9.398, 8.479, 6.787], [2.342, 7.92, 7.065], [1.857, 1.486, 6.698], [9.405, 3.606, 10.084], [4.288, 1.089, 10.164], [2.656, 7.723, 12.99], [7.096, 3.165, 11.915], [7.057, 4.287, 8.133], [3.946, 5.665, 11.885], [2.818, 5.676, 5.994], [5.484, 4.293, 8.478], [8.167, 2.994, 13.084], [4.62, 2.615, 6.221], [8.17, 0.663, 5.551], [8.886, 5.684, 7.017], [5.269, 8.173, 10.858], [0.99, 8.805, 16.754], [6.471, 4.655, 12.24], [1.88, 10.378, 6.466], [6.109, 6.766, 10.744], [10.254, 2.527, 10.916], [0.969, 5.362, 9.786], [4.791, 5.529, 7.684], [2.903, 6.965, 11.606], [3.707, 7.86, 10.527], [1.972, 9.331, 7.7], [1.638, 6.504, 6.745], [7.86, 3.297, 10.49], [10.044, 6.872, 14.985], [5.453, 5.424, 11.289], [9.27, 1.555, 6.416], [6.573, 7.714, 5.674], [1.601, 6.439, 10.826], [0.367, 1.914, 6.139], [4.869, 4.063, 5.489], [5.854, 2.144, 11.913], [4.868, 2.918, 7.822], [9.285, 6.987, 6.134], [3.149, 9.836, 8.692], [3.139, 2.714, 11.834], [9.59, 3.572, 8.461], [6.321, 9.27, 5.201], [4.339, 1.589, 11.716], [9.541, 9.507, 8.043], [1.754, 0.962, 10.604], [3.066, 2.214, 5.901], [1.686, 3.918, 10.206], [0.346, 6.641, 5.743], [4.989, 4.702, 18.788], [8.314, 4.809, 18.772], [10.253, 0.594, 19.029], [3.19, 0.802, 21.367], [6.809, 0.588, 19.319], [8.44, 9.894, 20.888], [4.975, 9.657, 18.821], [6.689, 7.489, 22.901], [9.651, 1.791, 13.761], [6.642, 8.673, 18.52], [10.252, 5.446, 19.233], [6.787, 1.95, 17.818], [10.19, 6.05, 21.378], [3.186, 4.676, 22.852], [8.443, 3.385, 22.474], [3.045, 0.468, 19.24], [4.941, 8.637, 22.472], [6.43, 1.752, 15.67], [1.441, 7.166, 21.086], [4.939, 1.92, 21.081], [4.94, 7.168, 21.083], [3.188, 9.926, 22.835], [8.297, 0.3, 13.768], [8.39, 9.593, 18.723], [8.248, 0.506, 17.152], [9.697, 2.846, 15.382], [7.314, 6.227, 14.79], [5.521, 9.495, 15.025], [10.188, 7.488, 22.901], [3.19, 6.049, 21.378], [3.315, 3.393, 18.944], [1.619, 4.692, 18.774], [8.655, 6.047, 17.209], [1.185, 3.066, 17.632], [6.689, 6.052, 21.375], [10.15, 1.888, 17.027], [10.194, 2.235, 22.895], [5.12, 3.244, 17.184], [8.44, 8.64, 22.473], [3.636, 2.117, 15.556], [8.445, 4.644, 20.895], [1.444, 1.92, 21.076], [1.436, 9.891, 20.888], [6.622, 3.452, 19.117], [6.692, 9.932, 22.844], [10.078, 8.511, 18.879], [4.945, 9.892, 20.889], [10.195, 4.678, 22.852], [1.232, 9.707, 18.719], [3.19, 2.232, 22.901], [6.647, 5.903, 19.269], [1.783, 6.098, 17.228], [4.936, 4.642, 20.896], [4.939, 3.385, 22.476], [8.195, 8.62, 16.095], [6.69, 4.678, 22.846], [4.025, 9.221, 13.803], [3.249, 1.889, 17.634], [7.29, 10.275, 15.314], [3.251, 5.878, 19.309], [8.439, 7.169, 21.084], [10.192, 0.8, 21.368], [6.69, 2.238, 22.897], [1.44, 8.635, 22.473], [6.69, 0.803, 21.37], [3.192, 7.486, 22.904], [10.189, 9.93, 22.843], [8.441, 1.92, 21.082], [1.661, 0.608, 17.095], [4.66, 5.999, 17.134], [1.443, 3.384, 22.474], [1.44, 4.64, 20.893], [7.231, 4.459, 14.132], [0.007, 7.126, 17.5], [1.42, 7.283, 14.517], [10.432, 0.443, 15.363], [3.271, 7.029, 17.108], [5.492, 5.792, 15.334], [2.627, 1.507, 13.934], [4.97, 0.703, 17.598], [8.681, 3.006, 17.87], [8.54, 6.93, 15.684], [5.334, 8.694, 12.355], [3.364, 4.152, 10.786], [3.377, 8.484, 18.209], [5.446, 4.049, 14.663], [3.362, 7.597, 15.555], [2.306, 10.025, 14.659]]}, "structure_after_r2SCAN": {"cell_angstrom": [10.5, 10.5, 28.0], "elements": "O O Si O O O O O O Si Si O Si Si Si O O O Si O O O Si O O O Si Si O O Si O O O Si O Si O O Si O O O O O Si O Si O Si Si O O Si Si Si O O O O O Si O O O O Si Si O O O O Hf Hf O Hf O O Hf O Hf O O Hf Hf O Hf O Hf O O O O O O Hf O O O O O Hf O Hf O O Hf Hf O O Hf O O O O O O O O O Hf O O O O Hf O O Hf Hf Hf O O Hf O Hf Hf O O O O O Hf O Li Li Li O V Li Li O O V O Li O O O O", "tags": "1000010001111101010001000001111010010001110111011001110010010001001010101112121211112221212222111111221111212121222121221211221211112222222211221111111111111111", "positions_angstrom": [[5.133, 4.435, 10.045], [2.27, 1.735, 8.286], [4.449, 5.534, 6.088], [8.019, 7.15, 5.096], [8.524, 3.012, 6.32], [9.969, 5.188, 10.304], [5.318, 6.712, 5.348], [0.569, 9.319, 8.536], [6.514, 10.289, 7.586], [2.91, 0.775, 9.44], [1.414, 10.407, 15.863], [5.841, 9.077, 9.645], [1.486, 2.493, 11.311], [5.293, 3.171, 15.572], [6.81, 8.898, 8.404], [1.108, 2.278, 12.933], [5.598, 1.404, 5.723], [8.34, 9.006, 9.01], [6.651, 0.181, 5.988], [6.735, 7.722, 7.294], [9.37, 0.597, 7.74], [4.091, 0.615, 12.833], [8.494, 4.187, 7.433], [1.124, 5.967, 8.211], [9.398, 8.479, 6.787], [2.342, 7.92, 7.065], [1.857, 1.486, 6.698], [9.452, 3.639, 10.082], [4.344, 1.119, 10.133], [2.717, 7.829, 13.031], [7.167, 3.267, 11.936], [7.057, 4.287, 8.133], [3.985, 5.753, 11.892], [2.818, 5.676, 5.994], [5.484, 4.293, 8.478], [8.252, 3.188, 13.107], [4.62, 2.615, 6.221], [8.17, 0.663, 5.551], [8.886, 5.684, 7.017], [5.297, 8.242, 10.874], [1.176, 9.14, 16.832], [6.517, 4.753, 12.216], [1.88, 10.378, 6.466], [6.124, 6.831, 10.717], [10.319, 2.576, 10.916], [1.007, 5.415, 9.798], [4.791, 5.529, 7.684], [2.932, 7.055, 11.646], [3.728, 7.95, 10.565], [1.972, 9.331, 7.7], [1.638, 6.504, 6.745], [7.915, 3.356, 10.507], [10.168, 7.234, 15.019], [5.476, 5.494, 11.27], [9.27, 1.555, 6.416], [6.573, 7.714, 5.674], [1.648, 6.488, 10.846], [0.367, 1.914, 6.139], [4.869, 4.063, 5.489], [5.935, 2.232, 11.913], [4.868, 2.918, 7.822], [9.285, 6.987, 6.134], [3.149, 9.836, 8.692], [3.234, 2.791, 11.791], [9.59, 3.572, 8.461], [6.321, 9.27, 5.201], [4.426, 1.667, 11.668], [9.541, 9.507, 8.043], [1.822, 1.016, 10.625], [3.066, 2.214, 5.901], [1.732, 3.971, 10.204], [0.346, 6.641, 5.743], [5.18, 5.075, 18.822], [8.503, 5.175, 18.805], [10.442, 0.976, 19.054], [3.384, 1.188, 21.405], [6.995, 0.983, 19.357], [8.633, 10.28, 20.926], [5.162, 10.044, 18.864], [6.882, 7.875, 22.94], [9.786, 2.045, 13.795], [6.826, 9.064, 18.575], [10.442, 5.827, 19.259], [6.978, 2.333, 17.838], [10.383, 6.436, 21.416], [3.379, 5.062, 22.89], [8.637, 3.771, 22.513], [3.236, 0.853, 19.276], [5.135, 9.023, 22.51], [6.59, 2.113, 15.691], [1.635, 7.552, 21.124], [5.132, 2.306, 21.12], [5.134, 7.554, 21.122], [3.381, 10.312, 22.873], [8.453, 0.551, 13.852], [8.569, 9.986, 18.772], [8.418, 0.872, 17.177], [9.873, 3.171, 15.374], [7.455, 6.597, 14.775], [5.655, 9.781, 15.005], [10.382, 7.874, 22.939], [3.384, 6.435, 21.416], [3.508, 3.763, 18.976], [1.804, 5.048, 18.807], [8.796, 6.387, 17.222], [1.374, 3.42, 17.665], [6.883, 6.438, 21.413], [10.33, 2.255, 17.035], [10.387, 2.621, 22.933], [5.302, 3.614, 17.211], [8.634, 9.026, 22.511], [3.812, 2.467, 15.579], [8.638, 5.03, 20.933], [1.638, 2.306, 21.114], [1.629, 10.278, 20.926], [6.81, 3.824, 19.147], [6.886, 10.318, 22.882], [10.252, 8.9, 18.943], [5.139, 10.279, 20.927], [10.388, 5.064, 22.891], [1.408, 10.083, 18.763], [3.384, 2.618, 22.94], [6.839, 6.274, 19.308], [1.967, 6.439, 17.264], [5.129, 5.028, 20.934], [5.133, 3.771, 22.515], [8.31, 8.958, 16.151], [6.884, 5.065, 22.884], [4.146, 9.369, 13.831], [3.429, 2.255, 17.66], [7.392, 10.61, 15.37], [3.431, 6.257, 19.338], [8.632, 7.555, 21.122], [10.385, 1.187, 21.406], [6.883, 2.624, 22.936], [1.634, 9.022, 22.511], [6.883, 1.189, 21.408], [3.386, 7.872, 22.942], [10.383, 10.316, 22.881], [8.635, 2.306, 21.12], [1.867, 0.947, 17.115], [4.854, 6.371, 17.183], [1.636, 3.77, 22.512], [1.634, 5.026, 20.931], [7.346, 4.837, 14.039], [0.165, 7.484, 17.559], [1.524, 7.544, 14.562], [10.614, 0.768, 15.422], [3.45, 7.382, 17.173], [5.651, 6.175, 15.37], [2.807, 1.735, 13.926], [5.163, 1.064, 17.621], [8.869, 3.382, 17.881], [8.663, 7.286, 15.708], [5.396, 8.751, 12.375], [3.384, 4.264, 10.805], [3.579, 8.847, 18.25], [5.599, 4.435, 14.711], [3.544, 7.925, 15.604], [2.458, 10.274, 14.686]]}, "run_times": ["melt and quench of 2 cells with the learned potential PET-MAD, 64 runs (160 atoms): 2,052 to 5,844 s each on 4 vCPUs (AMD EPYC, Intel Xeon).", "r²SCAN relaxation, 127 runs (160 atoms): 99 to 671 s each on 16 vCPUs (AMD EPYC, Intel Xeon).", "HSE06 single point, 4 runs (160 atoms): 463 to 882 s each on 16 vCPUs (AMD EPYC, Intel Xeon)."]}